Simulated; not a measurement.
{"formula": "BaMgRuGa2", "space_group": "P4/mmm", "property": "orbital make-up of the electronic states", "method": {"name": "r²SCAN, with Löwdin's projections of the states", "program": "our DFT code", "known_error": "In our tests on 61 crystals, our DFT code and VASP agreed within 0.05 eV on a centre and 1 point on a share nine times in ten, but another choice of orbitals often changes a share by 10 to 60% of itself, and typically moves a centre by 0.1 eV, or by 0.3 for an early metal's d and 0.7 for a metal's p."}, "notes": ["Our DFT code projects the states on free atoms' orbitals, made orthogonal by Löwdin's method, and our own script averages over energy, so counts and shares are approximate.", "A shell's centre is the mean energy of the middle 80% of its filled states, over all its element's atoms, and its marks are the means around their 10% and 90% points. Its count includes its share of the bonds, so a formally empty shell has one too.", "Energies are from the Fermi level, and states are counted down to −12 eV, or −17 for Ba 5p, Ga 4s and Ga 4p. A shell may have gaps between its marks, so its centre is a mean and needn't be a level. Weight in a distant band can pull a mark far out, and the centre too.", "Densities of states are of both spins, and are converged to about 5%, except beside narrow peaks and in dips. Those at the Fermi level are averaged over about 0.1 eV, so beside a steep edge they take in its tail.", "The rest of the states lies in shells that aren't named, such as most elements' outer s, or in no orbital, as between the atoms. Most metals' empty p shells aren't projected on, so their neighbours' counts and shares take in part of that weight.", "The empty d shell of Ba is projected on for the shares, and not for the counts.", "The d shell of Ba is wide enough to take in part of the neighbours' states, so its weight at the Fermi level can be too high.", "These states are calculated without spin–orbit coupling, which would split Ba 5p."], "values": {"filled_shells": {"Ba 5p": {"electrons_per_atom": 5.9, "centre_eV": -14.16, "lower_mark_eV": -14.3, "upper_mark_eV": -13.8}, "Ru 4d": {"electrons_per_atom": 7.7, "centre_eV": -2.34, "lower_mark_eV": -3.7, "upper_mark_eV": -1.4}, "Ga 4s": {"electrons_per_atom": 1.4, "centre_eV": -6.15, "lower_mark_eV": -7.5, "upper_mark_eV": -4.0}, "Ga 4p": {"electrons_per_atom": 2.4, "centre_eV": -2.29, "lower_mark_eV": -5.6, "upper_mark_eV": -0.6}}, "states_at_the_fermi_level_per_eV_per_atom": 0.28, "mean_states_per_eV_per_atom_in_ranges_from_the_fermi_level": {"−1.5 to 0 eV": 0.37, "−0.3 to 0 eV": 0.25, "0 to 0.3 eV": 0.37, "0 to 1.5 eV": 0.41}, "shares_at_the_fermi_level_percent": {"Ba 5d": 44, "Ga 4p": 30, "Ru 4d": 18, "Ga 4s": 1, "the rest": 8}, "states_at_the_fermi_level_per_eV_per_atom_of_its_element": {"Ba 5d": 0.62, "Ru 4d": 0.25, "Ga 4s": 0.006, "Ga 4p": 0.21}}, "structure": {"cell": {"a": 4.864, "c": 5.029}, "sites": [["Ba", "1a", 0, 0, 0], ["Mg", "1c", 0.5, 0.5, 0], ["Ru", "1d", 0.5, 0.5, 0.5], ["Ga", "2e", 0, 0.5, 0.5]], "relaxed_in": "r²SCAN", "starting_structure": "a calculated one from the Open Quantum Materials Database"}, "ground_state": {"method": "r²SCAN", "program": "our DFT code", "energy_above_hull_meV_per_atom": 0, "magnetic_order": "none"}, "notes_on_the_results": {"notes": ["Within 1.5 eV of the Fermi level the density of states, per eV and atom and averaged over about 0.1 eV, is highest (0.66) at the upper end of that range. Within 1.5 eV of the Fermi level it is lowest (0.20) at +0.95 eV."]}, "run_times": {"this_property": ["Our DFT code, r²SCAN single point with density of states, 2 runs (5 atoms, 7×7×7 k-mesh, 2,548-point k-mesh for the density of states): 28 to 33 s each on 4 vCPUs (AMD EPYC).", "Of these, the runs added for the analysis of the shells (methods run: r²SCAN) used 2.2 vCPU-minutes.", "Of these, the runs added for the analysis of the Fermi level (methods run: r²SCAN) used 1.9 vCPU-minutes.", "A calculation may also rest on runs that weren't added for it."]}}